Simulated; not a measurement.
{"formula": "Ga2TeS4", "space_group": "I4/m", "property": "infrared spectrum", "method": {"name": "r²SCAN+rVV10, from the harmonic vibrations at Γ and the Born charges, with the response to a field in r²SCAN", "program": "dft", "known_error": "In our tests of r²SCAN on 200 measured infrared and Raman lines of 41 crystals, half of the frequencies were within 1.6% and nine in ten within 7%, soft ones worst, but no intensity was compared with a measurement."}, "notes": ["By symmetry, the optical modes are 2Ag + 3Bg + 2Eg, seen in Raman spectra alone; 2Au + 3Eu, seen in infrared spectra alone; and Bu, seen in neither.", "Only a few kinds of bond are examined in naming a mode's motion, so it may also stretch others.", "The lines are at their harmonic, transverse frequencies. Stability away from Γ wasn't calculated. Intensities are areas, averaged over directions and for a mole of the formula as it's written. A relative one has the largest as 100, and is null where symmetry forbids the line. Brackets give the direction of the field that is absorbed. Only the main shares of the kinetic energy are given.", "The values leave out spin–orbit coupling.", "The remaining notes are on the crystal's structure and ground state.", "The gap in r²SCAN+rVV10 is typically 20 to 30% too narrow, by our tests."], "caution": "Some of these results are doubtful; see the notes after them.", "structure": {"cell": {"a": 7.246, "c": 6.138}, "sites": [["Ga", "4d", 0, 0.5, 0.25], ["Te", "2a", 0, 0, 0], ["S", "8h", 0.1662, 0.333, 0]], "relaxed_in": "r²SCAN+rVV10", "starting_structure": "a calculated one from the Alexandria database"}, "values": {"infrared_active_lines": 5, "strongest_line_cm-1": 176, "its_intensity_km_per_mol": 1179, "total_intensity_km_per_mol": 3215, "highest_polar_longitudinal_frequency_cm-1": 368, "lines": [{"frequency_cm-1": 103, "symmetry": "Eg", "relative_intensity": null, "raman_active": true, "kinetic_energy": "Ga 81%, S 19%"}, {"frequency_cm-1": 107, "symmetry": "Eu (⊥ c)", "relative_intensity": 33, "raman_active": false, "kinetic_energy": "Te 63%, Ga 24%"}, {"frequency_cm-1": 120, "symmetry": "Au (∥ c)", "relative_intensity": 2, "raman_active": false, "kinetic_energy": "Te 66%, Ga 25%"}, {"frequency_cm-1": 176, "symmetry": "Eu (⊥ c)", "relative_intensity": 100, "raman_active": false, "kinetic_energy": "S 87%"}, {"frequency_cm-1": 192, "symmetry": "Bg", "relative_intensity": null, "raman_active": true, "kinetic_energy": "S 59%, Ga 41%"}, {"frequency_cm-1": 212, "symmetry": "Ag", "relative_intensity": null, "raman_active": true, "kinetic_energy": "S 100%"}, {"frequency_cm-1": 242, "symmetry": "Bg", "relative_intensity": null, "raman_active": true, "kinetic_energy": "S 66%, Ga 34%"}, {"frequency_cm-1": 297, "symmetry": "Bu", "relative_intensity": null, "raman_active": false, "kinetic_energy": "S 100%", "motion": "stretches Ga–S"}, {"frequency_cm-1": 307, "symmetry": "Eg", "relative_intensity": null, "raman_active": true, "kinetic_energy": "S 81%, Ga 19%", "motion": "stretches Ga–S"}, {"frequency_cm-1": 317, "symmetry": "Au (∥ c)", "relative_intensity": 55, "raman_active": false, "kinetic_energy": "S 59%, Ga 39%", "motion": "stretches Ga–S"}, {"frequency_cm-1": 322, "symmetry": "Eu (⊥ c)", "relative_intensity": 83, "raman_active": false, "kinetic_energy": "S 67%, Ga 31%", "motion": "stretches Ga–S"}, {"frequency_cm-1": 353, "symmetry": "Ag", "relative_intensity": null, "raman_active": true, "kinetic_energy": "S 100%", "motion": "stretches Ga–S"}, {"frequency_cm-1": 407, "symmetry": "Bg", "relative_intensity": null, "raman_active": true, "kinetic_energy": "S 75%, Ga 25%", "motion": "stretches Ga–S"}]}, "ground_state": {"method": "r²SCAN+rVV10", "program": "dft", "energy_above_hull_meV_per_atom": 8, "magnetic_order": "none"}, "notes_on_the_results": {"notes": ["The second strongest line, at 322 cm⁻¹, is 83% as strong as the strongest, so a small error could make them change places.", "The Born charges, as means over directions and each element's atoms, are 2.71 for Ga, 3.13 for Te and −2.14 for S. A line's dipole needn't follow from the mean Born charges, since their principal values run from 2.35 to 3.45 for Ga, from −0.25 to 4.81 for Te and from −3.66 to −1.09 for S."]}, "run_times": {"this_property": ["r²SCAN+rVV10 finite-difference Γ-point phonons with their ground state (7 atoms, 96 k-points): 32 s on 16 vCPUs (Intel Xeon).", "r²SCAN DFPT permittivity and Born charges with their ground state (7 atoms, 96 k-points, further k-points of its own for the field's response): 12 s on 16 vCPUs (AMD EPYC).", "Together these used 12 vCPU-minutes."]}}